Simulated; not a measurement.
{"formula": "RbAuBr2Cl2", "space_group": "C2/c", "property": "effective masses", "method": {"name": "r²SCAN+rVV10 without spin–orbit coupling or phonons, as the bare bands' conductivity masses, averaged over each edge's carriers at 300 K", "program": "The DFT code and BoltzTraP2 26.3.1"}, "notes": ["A carrier's mass is the harmonic mean over directions.", "The distance to the next band is the least at one k-point, among the states within 0.1 eV of the edge.", "Spin–orbit coupling on its heavy atoms can change the masses markedly.", "Coordinates of k are in the reciprocal axes of the conventional cell.", "The remaining notes are on the crystal's structure and ground state.", "In our tests on compounds of Rh, Ir, Pd, Pt or Au with oxygen or a halogen, the gap in r²SCAN+rVV10 was typically 30 to 50% narrower than HSE06's, which may itself be too wide."], "caution": "Some of these results are doubtful; see the notes after them.", "structure": {"cell": {"a": 12.636, "b": 5.881, "c": 9.867, "beta": 103}, "sites": [["Rb", "4e", 0, 0.22, 0.25], ["Au", "4c", 0.25, 0.25, 0], ["Br", "8f", 0.23, 0.0715, 0.6517], ["Cl", "8f", 0.0639, 0.2735, 0.9317]], "relaxed_in": "r²SCAN+rVV10", "starting_structure": "a calculated one, made by putting other elements into a structure from the Materials Project or the Crystallography Open Database and relaxing it with the learned potential PET-OMat"}, "values": {"electron_mass_mₑ": 5.7, "electron_masses_by_direction_mₑ": {"at 20° from a": 3.0, "along b": 10, "at 20° from the normal to the ab plane": 10}, "electron_density_of_states_mass_mₑ": 9.0, "effective_density_of_conduction_states_at_300_K_per_cm3": 6.7e+20, "conduction_bottom_at": "zone-boundary point k = (1, 0, 0)", "distance_to_the_next_conduction_band_eV": 0.0, "hole_mass_mₑ": 2.0, "hole_masses_by_direction_mₑ": {"along b": 0.89, "along c": 2.6, "normal to the bc plane": 30}, "hole_density_of_states_mass_mₑ": 7.1, "effective_density_of_valence_states_at_300_K_per_cm3": 4.8e+20, "valence_top_at": "near k = (0.33, 0.4, 0.33)", "distance_to_the_next_valence_band_eV": 0.0}, "ground_state": {"method": "r²SCAN+rVV10", "program": "dft", "energy_above_hull_meV_per_atom": 0, "magnetic_order": "none"}, "notes_on_the_results": {"on_the_method": {"known_error": "We have no test on bands as narrow as its electrons', whose masses depend strongly on the functional, and whose real carriers often hop as small polarons."}}, "run_times": {"this_property": ["r²SCAN+rVV10 single point with band energies, 6 runs (12 atoms, 30 k-points): from 9 s (bands at 53 k-points) to 27 s (bands at 320 k-points) on 16 vCPUs, summing to 1.8 min.", "r²SCAN+rVV10 single point with band energies (12 atoms, 30 k-points, bands at 1 k-point): 19 s on 4 vCPUs (Intel Xeon).", "BoltzTraP2, band interpolation and Boltzmann transport (12 atoms, 6 bands, 714 irreducible k-points): 40 s on 4 vCPUs (AMD EPYC).", "Together these used 33 vCPU-minutes."]}}